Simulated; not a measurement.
{"formula": "SrMgGe", "space_group": "Pnma", "property": "point defect", "of": {"defect": "interstitial H"}, "method": {"name": "r²SCAN supercell at one k-point, searched from several starting structures in PBEsol, corrected for its size, and set against HSE06's band edges", "program": "VASP 6.6.1, with our DFT code for the band edges and the permittivity, and pydefect 0.10.1 for the correction", "known_error": "Hydrogen's levels were 0.07 eV from measured ones on average in eight semiconductors; formation energies were 0.5 eV off for Schottky and Frenkel pairs, nearly all in halides, and a like calculation of neutral oxygen vacancies was 0.8 eV off."}, "notes": ["Aligned by the mean electrostatic potential, HSE06's valence-band top lies 0.12 eV below r²SCAN's, and its conduction-band bottom 0.02 eV below r²SCAN's, whose gap is 0.30 eV with the supercell's settings. Unless it is said below, a deep level stays put while those edges move, so its depth changes by that edge's shift.", "H₂ is taken as no richer than at 1000 K and 1 bar, and all else is at 0 K.", "Only its likeliest places were calculated, so a lower one may have been missed. Only the nearest neighbours are listed, so longer bonds may be left out.", "The remaining notes are on the crystal's structure and ground state.", "A real form can lie above another if it is made at high pressure or temperature. DFT can also misrank two forms, as r²SCAN puts rutile above anatase, and hcp Co above bcc."], "caution": "Some of these results are doubtful; see the notes after them.", "values": {"host_band_gap_eV": 0.39, "stable_charges": [0, -1], "transition_levels": [{"charges": "0/-1", "above_valence_band_eV": 0.01, "below_conduction_band_eV": 0.38, "kind": "shallow acceptor"}], "formation_energy_with_fermi_level_at_valence_band_top_eV": {"+1": 1.02, "0": 0.84, "-1": 0.85}, "formation_energy_with_fermi_level_in_mid_gap_eV": 0.65, "growth_for_these_energies": {"favours_the_defect": "most", "chemical_potentials_from_elements_at_0_K_eV": {"H": -0.71}, "in_equilibrium_with": ["H₂ gas at 1000 K and 1 bar"]}}, "structure": {"cell": {"a": 7.842, "b": 4.605, "c": 8.567}, "sites": [["Sr", "4c", 0.0151, 0.25, 0.1834], ["Mg", "4c", 0.1413, 0.25, 0.5629], ["Ge", "4c", 0.2803, 0.25, 0.8914]], "relaxed_in": "r²SCAN", "starting_structure": "a calculated one from the Materials Project"}, "ground_state": {"method": "r²SCAN", "program": "our DFT code", "energy_above_hull_meV_per_atom": 11, "magnetic_order": "none"}, "notes_on_the_results": {"notes": ["Charges from +1 to −1 were calculated, in a supercell of 48 atoms whose images lie 11.6 Å apart. There, at one mean-value k-point, away from Γ, VASP relaxed ten defect structures with PBEsol, and then, with r²SCAN, the best at each charge that the defect held. A relaxation stops, often at its first step in the second functional, once it is predicted to gain under 4 meV more in the first or 8 meV in the second, and that gain is counted. One that runs out of steps may have up to 50 meV left. The size correction (after Kumagai and Oba) uses a static permittivity of 23 to 31 by axis, from our DFT code's perturbation theory with r²SCAN. That functional gives this crystal a direct gap of only 0.32 eV, so the permittivity is a rough one, from a coarse k-mesh that avoids the points of high symmetry.", "The level (0/−1) is shallow: no deeper state of its hole was found by a search that began in PBEsol, and a hydrogen-like model with a calculated band mass of 0.42 free-electron masses binds it by under 0.01 eV. No positive state was found to be stable in the gap (though the crossing (+1/−1) lies only 0.09 eV inside the valence band).", "At a charge of −1, it has 1 Mg at 1.86 Å and 3 Sr at 2.30 to 2.43 Å.", "At a charge of +1 it or the atoms near it can rearrange, but the best such structure that was found misses being stable by 0.18 eV where it comes nearest: it has 1 Ge at 1.67 Å.", "The remaining notes are on the crystal's structure and ground state.", "The crystal lies 11 meV per atom above another structure of this formula, one built by analogy with a form of BaMgGe, in space group P4/nmm.", "In r²SCAN, a gap as narrow as this crystal's is often half the real one, or less."]}, "run_times": {"this_property": ["Our DFT code, r²SCAN single point (12 atoms, 45 k-points): 9 s on 4 vCPUs (AMD EPYC).", "Our DFT code, HSE06 single point with band energies (12 atoms, 54 k-points, bands at 4 k-points): 85 s on 16 vCPUs (AMD EPYC).", "Our DFT code, r²SCAN single point with band energies (12 atoms, 72 k-points, bands at 4 k-points): 10 s on 4 vCPUs (AMD EPYC).", "Our DFT code, r²SCAN DFPT permittivity and Born charges with their ground state (12 atoms, 45 k-points): 1.7 min on 16 vCPUs (AMD EPYC).", "Our DFT code, r²SCAN DFPT Γ-point phonons with their ground state (12 atoms, 45 k-points): 11 min on 16 vCPUs (AMD EPYC).", "pydefect, finite-size charge corrections, 10 runs: 2 to 4 s each on 4 vCPUs (Intel Xeon), summing to 30 s.", "Its runs, timed or not, include those on the perfect crystal, and any on an element, but not those behind its hull of competing phases."]}}